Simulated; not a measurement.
{"formula": "SiO2", "space_group": "C2/m", "property": "elastic stiffness", "method": {"name": "r²SCAN, from the stresses under small strains with the atoms relaxed, at 0 K", "program": "dft", "known_error": "In our tests of r²SCAN on semiconductors and insulators without moments, the bulk modulus was typically 6% from the measured one (167 crystals), and the shear modulus 4%, mostly too high (57)."}, "notes": ["The remaining notes are on the crystal's structure and ground state.", "The gap in r²SCAN is typically 20 to 30% too narrow, by our tests."], "caution": "Some of these results are doubtful; see the notes after them.", "structure": {"cell": {"a": 25.584, "b": 5.234, "c": 12.194, "beta": 108.96}, "sites": [["Si", "4i", 0.0638, 0, 0.4121], ["Si", "4i", 0.0684, 0, 0.6682], ["Si", "4i", 0.2827, 0, 0.7199], ["Si", "4i", 0.2826, 0, 0.9821], ["Si", "4i", 0.2877, 0, 0.3604], ["Si", "4i", 0.3698, 0, 0.2143], ["Si", "4i", 0.376, 0, 0.6169], ["O", "4e", 0.25, 0.25, 0], ["O", "4i", 0.0024, 0, 0.6327], ["O", "4i", 0.0866, 0, 0.5526], ["O", "4i", 0.2872, 0, 0.8541], ["O", "4i", 0.3187, 0, 0.2646], ["O", "4i", 0.3322, 0, 0.488], ["O", "4i", 0.3444, 0, 0.0747], ["O", "4i", 0.3442, 0, 0.7113], ["O", "8j", 0.0855, 0.2504, 0.3641], ["O", "8j", 0.0926, 0.2503, 0.7436], ["O", "8j", 0.2497, 0.2503, 0.3446]], "relaxed_in": "r²SCAN", "starting_structure": "a calculated one from the Materials Project"}, "values": {"bulk_modulus_GPa": null, "shear_modulus_GPa": null, "young_modulus_GPa": null, "poisson_ratio": null, "elastically_stable": null, "elastic_constants_GPa": null, "density_g_per_cm3": 1.81}, "measured": ["Measured on SiO2 (hexagonal): density 2650 kg/m³ (298 K).", "Measured on SiO2 (amorphous, fused quartz): density 2200 kg/m³ (298 K).", "Measured on SiO2 (amorphous, quartz glass): density 2210 kg/m³ (293 K)."], "ground_state": {"method": "r²SCAN", "program": "dft", "energy_above_hull_meV_per_atom": 19, "magnetic_order": "none"}, "notes_on_the_results": {"notes": ["A strain of about 1% moves atoms by up to 0.44 Å, too far for the stresses to be taken as linear in it, so there are no reliable elastic constants. The crystal is very soft along that motion, or unstable. Atoms of the site O11, counting that element's sites in the structure's order, move furthest, one of them roughly along b, under the strain ε₂ = −1%, ε₄ = +1.5% (x along a and y in the plane of a and b).", "A linear fit to the stresses all the same gives, in GPa, C₁₁ = 86.2, C₁₂ = 28.3, C₁₃ = 17.3, C₂₂ = 84.7, C₂₃ = 15.7, C₃₃ = 41.4, C₄₄ = −0.8, C₅₅ = 27.2, C₆₆ = 19.9, C₁₅ = −8.3, C₂₅ = 0.1, C₃₅ = 0.2, C₄₆ = 19.0 (atoms relaxed under strains of about 1%, x along a and y in the plane of a and b). By those the crystal would be mechanically unstable, but such a fit can't show that it is. These numbers may be far off, and don't count as results.", "The remaining notes are on the crystal's structure and ground state.", "The crystal lies 19 meV per atom above another structure of this formula, a measured one (COD 9005017) in space group P3_221."]}, "run_times": {"this_property": ["r²SCAN relaxation in a fixed cell for the elastic constants, 8 runs (42 atoms, 24 k-points): from 18 s (5 steps) to 1.9 min (13 steps) on 16 vCPUs, summing to 8.5 min."]}}